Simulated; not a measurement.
{"formula": "MgPdAu6", "space_group": "Fmmm", "property": "relaxed structure and formation energy", "method": {"name": "r²SCAN", "program": "dft", "known_error": "On alloys and other crystals with few anions or none in our tests, it missed measured formation enthalpies by 0.05 eV per atom and volumes by 1.5% on average. Its competing phases and elements may have used any of our builds. Put on one zero, their energies agreed within 0.13 meV per atom in nine of ten, but about one magnetic run in fifty ended in another state."}, "notes": ["A learned potential took the relaxation's first steps, and DFT finished it. No distortion of lower symmetry was looked for, except any that an order of spins or orbitals brings, so the crystal may be unstable against one.", "The values with spin–orbit coupling rest on a further run, with no atom moved. All the others leave it out.", "The hull is built from a list of measured and predicted phases of these elements, in the same method. Most of those were relaxed by a learned potential and then loosely by DFT, which in a few left the potential's cell as it was.", "In our tests the cohesive energies of 22 transition metals missed by 0.4 eV per atom on average, and a compound carries its elements' errors in proportion.", "The states at the Fermi level are averaged over about 0.1 eV.", "A label such as Au1 counts that element's sites, in the structure's order.", "The formation energy is relative to hcp Mg, fcc Pd (ferromagnetic in r²SCAN, unlike the real metal; the moments lower that metal by about 10 meV per Pd atom) and fcc Au."], "structure": {"cell": {"a": 5.768, "b": 8.113, "c": 11.663}, "sites": [["Mg", "4a", 0, 0, 0], ["Pd", "4b", 0, 0, 0.5], ["Au", "8i", 0, 0, 0.2518], ["Au", "16j", 0.25, 0.25, 0.1219]], "relaxed_in": "r²SCAN", "before_relaxation": {"source": "a calculated one from the Alexandria database", "space_group": "Fmmm", "cell": {"a": 5.851, "b": 8.158, "c": 11.781}, "sites": [["Mg", "4a", 0, 0, 0], ["Pd", "4b", 0, 0, 0.5], ["Au", "8i", 0, 0, 0.2522], ["Au", "16j", 0.25, 0.25, 0.1221]]}}, "values": {"formation_energy_eV_per_atom": -0.249, "energy_above_hull_meV_per_atom": 19, "cohesive_energy_eV_per_atom": 3.54, "band_gap_eV": 0.0, "states_at_fermi_level_per_eV_per_atom": 0.3, "unenhanced_sommerfeld_coefficient_mJ_per_K2_per_mol_of_atoms": 0.7, "density_g_per_cm3": 15.98, "volume_Å3_per_atom": 17.05, "magnetic_order": "none", "formation_energy_with_spin_orbit_eV_per_atom": -0.253, "band_gap_with_spin_orbit_eV": 0.0, "states_at_fermi_level_with_spin_orbit_per_eV_per_atom": 0.31, "dimensions_of_bonding": 3, "is_polar": false, "nearest_neighbours_Å": {"Au–Au": 2.84, "Mg–Au": 2.87, "Pd–Au": 2.87}, "neighbours": {"Mg": "10 Au (8 at 2.87 and 2 at 2.94 Å) and 2 Pd at 2.88 Å [cuboctahedron]", "Pd": "10 Au (8 at 2.87 and 2 at 2.90 Å) and 2 Mg at 2.88 Å [cuboctahedron]", "Au1": "10 Au (2 at 2.88, 4 at 2.89 and 4 at 2.91 Å), 1 Pd at 2.90 Å and 1 Mg at 2.94 Å [cuboctahedron]", "Au2": "8 Au at 2.84 to 2.99 Å, 2 Mg at 2.87 Å and 2 Pd at 2.87 Å [cuboctahedron]"}, "lowest_mixture_of_other_formulas": [{"formula": "MgPdAu2", "space_group": "P4/mmm", "share_of_atoms": 0.5, "formation_energy_eV_per_atom": -0.536, "structure_is_from": "Alexandria"}, {"formula": "Au", "share_of_atoms": 0.5}], "energy_above_that_mixture_meV_per_atom": 19}, "notes_on_the_results": {"notes": ["Another structure of this formula, one built by analogy with a form of MgPtAu₆, in space group I4/mmm, lies 13 meV per atom below the crystal. That structure has a formation energy of −0.262 eV per atom and 17.1 Å³ per atom, and is listed with 8 atoms in its primitive cell. On its own mesh of k-points, that structure's gap is zero in r²SCAN.", "The relaxed crystal is itself among the listed phases, one from Alexandria.", "No lower state came from starting with parallel or opposed spins."]}, "run_times": {"relaxation_and_ground_state": ["The learned potential PET-MAD, first guess at the structure, which DFT may not use (8 atoms): 16 s on 4 vCPUs (AMD EPYC).", "r²SCAN single point, 9 runs (8 atoms): from 10 s (245 k-points, light settings) to 25 s (720 k-points) on 4 vCPUs (AMD EPYC), summing to 2.1 min.", "r²SCAN single point, 4 runs (16 atoms, spin-polarised, light settings): from 11 s to 21 s (both of those: 144 k-points) on 16 vCPUs (AMD EPYC), summing to 59 s.", "r²SCAN relaxation, 2 runs (8 atoms, 6 steps): 11 s (320 k-points) and 15 s (720 k-points) on 16 vCPUs (AMD EPYC).", "r²SCAN single point with band energies (8 atoms, 384 k-points, bands at 254 k-points): 12 s on 16 vCPUs (AMD EPYC).", "r²SCAN single point with density of states (8 atoms, 189 k-points, 1,512-point k-mesh for the density of states): 12 s on 16 vCPUs (AMD EPYC).", "r²SCAN+SOC single point with density of states (8 atoms, 189 k-points, 1,512-point k-mesh for the density of states): 24 s on 16 vCPUs (AMD EPYC).", "Together these used 45 vCPU-minutes."]}}